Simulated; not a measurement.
{"step": "Si2H6* → SiH3SiH2* + H*", "covered_by": "(Cp)*, 4 in the cell, or 2.3 a nm²", "abbreviations": {"Cp": "cyclopentadienyl, C5H5"}, "face": "Mo(110)", "about": "Part of a network of reactions for the thermal atomic layer deposition of Mo on itself. The slab was cut from the crystal at rev-vdW-DF2's lattice (a = 3.149 Å), and is 6.7 Å thick, with its lowest 50% of atoms held. In rev-vdW-DF2's tests of this slab with Cl, CO and an adatom, a finer k-mesh than the energies' moved an energy of adsorption by up to 0.03 eV (1.5%), a wider cell (where the site was the same) by 0.02 eV (0.8%), and more held layers by 0.02 eV (0.9%), where the percentages are of those energies' mean size. ", "method": "Plane-wave PAW DFT in our DFT code. rev-vdW-DF2 made the structures and vibrations, from starts that learned potentials proposed, and r²SCAN+rVV10, optB88-vdW and RPBE are single points on those structures. optB88-vdW is close kin to rev-vdW-DF2, so their agreement shows little. RPBE has no dispersion, so it binds large fragments too weakly, to the slab and to each other. A star marks what is adsorbed. Energies are electronic, with no zero-point energy unless they say so. PET-MAD ran with D3 dispersion. The slab is Mo100, with its lowest 50 atoms held, in a cell of 1.75 nm² by 25 Å, with a dipole correction. Its k-mesh is 2×2 shifted for structures and 3×3 for energies, which are extrapolated from a Gaussian smearing of 0.2 eV. Each energy had a search for lower electronic states. rev-vdW-DF2's also tested for a magnet, and the other methods have spin only where it found one. In a bond or a structure the slab's atoms are marked (s) and the layer's (l), and z is from the slab's highest atom under the layer alone. Atoms count as bonded within 1.22 times the sum of their covalent radii plus 0.1 Å, and hollows of different stacking aren't told apart. Wavenumbers are with the slab held still, so by the reduced mass the stretch of a bond to one of its atoms is too low, by up to about half where that atom is much the lighter. The layer is held still too, so the stretch of a heavy atom's bond to one of its light atoms can be several times too low. The layer's copies are spectators, and whatever the equation names is added to them. Every structure has that same count, which stay whole on the slab but are arranged anew, and its energy is taken against the layer alone, as its own search arranged it, which needn't be the lowest way. What is added can squeeze the spectators into the rest of a small cell, which can cost more than on a wide face at this coverage. Only a metal atom that is added, bare or in a complex, may bond to spectators, and not if one of its ligands is their like. Any other bond to one counts as another species, and so as another step. Whether such a layer would form, or last at a process's temperature, isn't tested here. Each reactant and product is at its lowest found, in a cell of its own with the whole layer. But Si2H6* was sought by landing the free molecule, so a lower form may lie behind a barrier. A path may pass through such a form, and the values still count from the given one.", "the_layer_alone_in_rev-vdW-DF2": {"copies_by_their_bonds": {"C to 1 Mo; C to 2 Mo (×4)": 4}}, "search": "The learned potential PET-MAD began 18 scans and 40 guesses with the bonds half made, tried tops in 48 further arrangements of the spectators, and refined the lowest. DFT tried 4 of its lowest paths, and a lower one may exist. Moves between sites, of the spectators too, are taken to be faster than the step.", "known_errors": ["Against 15 barriers of small molecules on Ru, Rh, Ir and NiAl, derived from measurements (three are those of functionals that match molecular beams, one of them RPBE), the mean absolute error was 0.41 eV (46% of the mean size) in rev-vdW-DF2, 0.50 (55%) in r²SCAN+rVV10, 0.35 (39%) in optB88-vdW and 0.16 (18%) in RPBE. On average rev-vdW-DF2 put the 7 from the gas 0.56 eV (77%) too low, the 5 splittings on the surface 0.29 eV (31%) too low and the 3 recombinations 0.28 eV (22%) too high. In rev-vdW-DF2, 29 differences between them of over 0.2 eV (0.87 on average) were 58% off, and 86% had the right sign. So rev-vdW-DF2 missed our pass mark (0.2 eV and 25%, with differences under 50% off and 85% right in sign). RPBE met it. Trends between faces are barely tested. No measured case had a halogen, a precursor or a large ligand, or was on Mo or a silicide.", "That check is of clean faces. Among spectators only two values were checked, water's binding among O on Ru and CO's barrier to burning among O on Rh (with 0.44 of a layer, against the measured 0.5), and the mean absolute error was 0.18 eV (20% of the mean size) in rev-vdW-DF2, 0.33 (37%) in r²SCAN+rVV10, 0.18 (21%) in optB88-vdW and 0.27 (30%) in RPBE. These are too few for a pass.", "A lower arrangement may exist. A fragment that is no step's reactant has seldom had such a start.", "Of 161 random states and tops on covered faces, a search twice as long from another seed found one lower by over 0.1 eV for 29 (18%), by 1.12 eV at most, and only a higher one for 25. It found one for 1 of the 2 that had none.", "In 14 random cases with no spin in the narrower cells, VASP's r²SCAN+rVV10 gave the saddles' heights over their two ends within 0.008 eV of this program's on average (1.0% of their mean size), and 0.04 eV at worst."], "outcome": "On the lowest proposed path DFT found no saddle, and its start relaxed straight to the products. The top is no stationary point: DFT relaxed it with its reacting coordinates held where PET-MAD's path was highest, and with springs on any other bond within the adsorbate that was about to part. Its distances from the slab were held too, as a first relaxation slid away from that point or was otherwise unsound.", "reaction_energy_eV": {"covered": {"rev-vdW-DF2": -4.03, "r²SCAN+rVV10": -4.59, "optB88-vdW": -3.61, "RPBE": -3.09, "range": "1.50 eV, 39% of their mean size (0.98 eV without RPBE)", "signs": "agree"}}, "in_rev-vdW-DF2": {"apart": {"Si2H6*": "no bond to the slab", "H*": "H to 3 Mo", "SiH3SiH2*": "Si to 3 Mo (×2); H to 1 Mo (×3)"}, "along_the_path": {"top": {"eV_against_the_top_on_the_structures_mesh": 0.0, "parting_Si5–H8_Å": 1.52, "bonded": "H to 1 Mo"}, "after": {"eV_against_the_top_on_the_structures_mesh": -1.9, "parting_Si5–H8_Å": 2.77, "bonded": "Si to 3 Mo; H to 1 Mo (×2); H to 3 Mo"}}, "at_the_top": {"bonds_to_the_slab_Å": {"H8–Mo(s)": [2.09]}, "own_bonds_Å": {"Si1–H2": 1.5, "Si1–H3": 1.49, "Si1–H4": 1.49, "Si1–Si5": 2.35, "Si5–H6": 1.5, "Si5–H7": 1.49, "Si5–H8": 1.52}, "bader_charge_e": -0.04, "bader_charges_e": {"Si1": 1.98, "H2": -0.64, "H3": -0.64, "H4": -0.65, "Si5": 1.85, "H6": -0.64, "H7": -0.64, "H8": -0.66}, "work_function_eV": {"the_layer_alone": 3.47, "with_it": 3.46}, "wavenumbers_cm-1": "50i 43 72 80 90 174 191 410 427 446 576 615 745 783 851 898 910 919 1925 2138 2141 2152 2160 2172", "to_the_nearest_spectators_Å": ["H7–H(l) 2.25", "Si5–H(l) 2.50", "Si5–H(l) 2.61"], "structure_Å": "Si1 0.00 0.00 4.68; H2 1.16 0.35 3.81; H3 0.21 -1.37 5.24; H4 -0.07 0.99 5.80; Si5 -1.98 0.10 3.41; H6 -2.79 1.27 3.86; H7 -2.81 -1.14 3.54; H8 -1.57 0.33 1.96; Mo(s) -1.98 0.33 -0.08; H(l) -2.91 -3.16 2.57; H(l) -0.35 -1.50 2.40; H(l) -0.66 2.25 2.75"}}, "notes": ["Some of the clean face's values are from a cell of another width.", "Where a top lies below the reactants or the products, the barrier is only the rise to the higher of those.", "In RPBE the reactant lies above the free molecule at this structure, so barriers and rates from that state mean little there."], "doubts": ["The barrier to getting through the layer from the gas has no estimate here, and may be what limits this step.", "Some of these results are doubtful; see the notes after them."], "notes_on_the_results": {"doubts": ["In rev-vdW-DF2 2 of 5 starts of Si2H6* didn't stay as they were. The lowest of those became SiH3SiH* + 2 H*, 2.88 eV below the given state, which may be short-lived.", "On PET-MAD 38 of 56 starts of Si2H6* broke up, so it may split where it reaches the slab, as most of those starts put it in a ready hole in the layer. Its state is only the lowest that stayed whole.", "In rev-vdW-DF2 3 of 4 starts of SiH3SiH2* didn't stay as they were. The lowest of those became SiH3* + SiH2*, 0.16 eV below the given state, which may be short-lived."]}, "run_times": ["a search for a fragment's layers with the learned potential PET-MAD (190 atoms): 2,971 s on 16 vCPUs (AMD EPYC).", "anneals by molecular dynamics, and relaxations with a learned potential, and not DFT (140 atoms): 164 s on one shared H100.", "relaxations with a learned potential, and not DFT (140 atoms): 1 s on one shared H100.", "rev-vdW-DF2 relaxation of a slab in our DFT code, 4 runs (140 atoms): 162 to 389 s each on 16 vCPUs (AMD EPYC).", "rev-vdW-DF2 single point on a slab in our DFT code, with a search for lower electronic states, 3 runs (140 to 148 atoms): 88 to 946 s each on 16 vCPUs (AMD EPYC, Intel Xeon).", "a search for a fragment's poses with the learned potential PET-MAD (108 atoms): 342 s on 16 vCPUs (Intel Xeon).", "a search for a fragment's poses among spectators with the learned potential PET-MAD (148 atoms): 857 s on 16 vCPUs (Intel Xeon).", "a search for a step's saddles with the learned potential PET-MAD (148 atoms): 2,533 s on 16 vCPUs (AMD EPYC).", "rev-vdW-DF2 search for a saddle and its ends in our DFT code, with the learned potential PET-MAD choosing the steps, 2 runs (148 atoms): 1,891 to 4,442 s each on 16 vCPUs (Intel Xeon).", "r²SCAN+rVV10 single point on a slab in our DFT code, with a search for lower electronic states, 2 runs (140 to 148 atoms): 330 to 443 s each on 16 vCPUs (AMD EPYC).", "optB88-vdW single point on a slab in our DFT code, with a search for lower electronic states, 2 runs (140 to 148 atoms): 108 to 172 s each on 16 vCPUs (AMD EPYC, Intel Xeon).", "RPBE single point on a slab in our DFT code, with a search for lower electronic states, 2 runs (140 to 148 atoms): 78 to 89 s each on 16 vCPUs (AMD EPYC).", "rev-vdW-DF2 relaxation of a held top in our DFT code, with the learned potential PET-MAD choosing the steps (148 atoms): 163 s on 16 vCPUs (AMD EPYC).", "rev-vdW-DF2 force constants of an adsorbate by finite differences in our DFT code, 2 runs (148 atoms): 946 to 1,180 s each on 16 vCPUs (AMD EPYC, Intel Xeon)."]}